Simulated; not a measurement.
{"formula": "Sc2CrRu3", "space_group": "P6_3/mmc", "property": "plasma frequency and Fermi velocity", "method": {"name": "r²SCAN", "program": "The DFT code and BoltzTraP2 26.3.1", "known_error": "In our tests on 28 metals, its plasma frequencies missed the measured ones by 13% in the median and were mostly too high, most of all in the magnets Fe and FeSn, at 1.7 and 2.6 times the measured."}, "notes": ["BoltzTraP2 interpolated the bands from 352 irreducible k-points. The sums over the Fermi surface are at 300 K, without spin–orbit coupling. The plasma frequency is Drude's, unscreened. All electrons are taken to have one mean free path λ, which isn't calculated. Correlations that make electrons heavier are left out.", "These are the figures of the magnetic order that is given, and can change much with that order.", "The remaining notes are on the crystal's structure and ground state.", "r²SCAN puts the magnetic metals Cr, Fe and Co too low in energy beside many of their compounds, so one that has been made can seem unstable, most of all where that element is among its competing phases.", "r²SCAN can give a metal moments that are too large, or that the real one lacks, and can choose the wrong order."], "values": {"plasma_frequency_eV": 2.94, "rms_fermi_velocity_1e5_m_per_s": 2.48, "resistivity_times_mean_free_path_1e-16_ohm_m2": 15.3, "lowest_plasma_frequency_eV": 2.59, "highest_plasma_frequency_eV": 3.11, "resistivity_times_mean_free_path_along_best_axis_1e-16_ohm_m2": 14.5, "resistivity_times_mean_free_path_along_worst_axis_1e-16_ohm_m2": 17.2}, "structure": {"cell": {"a": 5.219, "c": 8.15}, "sites": [["Sc", "4f", "1/3", "2/3", 0.0663], ["Cr", "2a", 0, 0, 0], ["Ru", "6h", 0.8281, 0.6562, 0.25]], "relaxed_in": "r²SCAN", "starting_structure": "a calculated one from the Alexandria database"}, "ground_state": {"method": "r²SCAN", "program": "dft", "energy_above_hull_meV_per_atom": 50, "magnetic_order": "antiferromagnetic"}, "notes_on_the_results": {"notes": ["The plasma frequency is 3.11 eV in the ab plane and 2.59 along c, with a root mean square of 2.94. On their own k-mesh, these sums have 0.86 states per eV and atom at the Fermi level.", "The resistivity times λ is 14.5 × 10⁻¹⁶ Ω m² in the ab plane and 17.2 along c, with a harmonic mean of 15.3."]}, "run_times": {"this_property": ["r²SCAN single point with band energies, 5 runs (12 atoms, 600 k-points, spin-polarised): from 24 s (bands at 62 k-points) to 55 s (bands at 320 k-points) on 16 vCPUs, summing to 3.1 min.", "BoltzTraP2, band interpolation and Boltzmann transport, 3 runs (12 atoms, 30 bands): from 6 s (62 irreducible k-points) to 8 s (352 irreducible k-points) on 4 vCPUs (Intel Xeon), summing to 22 s.", "Together these used 51 vCPU-minutes."]}}